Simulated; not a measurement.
{"film": "amorphous In–Ga–Zn oxide (In:Ga:Zn = 10:1:1)", "defect": "one F in place of an O", "method": "Plane-wave PAW DFT in our DFT code, at the one k-point (¼, ¼, ¼) and at the film's own fixed lattice. r²SCAN found the structures, with the middle of a smooth cutoff at 330 eV in the searches and then at 540 eV. HSE06, DD-PBE0 and HISS are single points at those structures, at 510 eV. DD-PBE0 has 1/ε∞ = 0.25 of exact exchange, by the film's calculated ε∞, and HISS is a double range-separated hybrid. An even number of electrons was relaxed without spin, and then tested for a lower magnetic state in r²SCAN, but not in the hybrids. \"HSE06, relaxed\" is no single point, but has each structure converged again in HSE06. At each charge DFT relaxed starting structures about the site. Where a first round of those gave a form of the wanted sort, with an even number of electrons, a learned potential proposed more. The lowest form of that sort was taken, which needn't be the lowest in the cell. Where hops were searched, it then settled, step by step, into any lower minimum that it reaches with its charge kept, either over less than 0.2 eV or, if that minimum is no hop away, by a way no higher than its lowest hop. The film wasn't annealed about it. At +1 it's the ion F⁻ at the chosen O's site, or within 2.5 Å of it. At −1, r²SCAN searched for a form that traps two further electrons on metals, of which one lies within 4.2 Å of that site or of the ion. Where there is none, or the level (+1/−1) lies over the conduction edge, it's a shallow donor as far as this search shows, and any such trap is at most metastable. Its starts had the ion at or beside its site, so that form and level are for an ion that has had no time to diffuse away. Parting into a neutral vacancy and a distant ion is often lower, and is estimated apart, where both were calculated. That adds the vacancy's formation energy to that of the added ion that is its cell's lowest in r²SCAN, with no interaction or barrier. Charge 0 wasn't searched, since all three traps of one electron that we tested gave it to the band in a larger cell. A formation energy has the Fermi level at the same method's conduction edge, counts F from ½F₂ and O from ½O₂ at rest, and has Kumagai and Oba's correction for a charge's images. A level (q/q′) is the Fermi level at which those charges' lowest forms tie. Unless they say otherwise, levels are counted from the same method's conduction edge in the perfect cell, with its atoms at rest, so a positive one is in the band. The valence edge is that cell's highest filled level, and a level under it means that the holes would rather be in the band. Two charges' forms may lie at different places, and what is calculated from both then includes the energy of that move. A site that has no such form, as one that traps nothing, has no value. Two sites that lead to one form count once. Each quantity is over the sites that have it in all the methods shown, if there are at least four, and a method that lacks over a fifth of its sites isn't shown. Any groups are by the metals about the defect's anion, or for a level or a filling about the O that was taken out.", "film's_making": "The film is modelled by 7 cubic, periodic and stoichiometric cells of 177 atoms, with no surface and no hydrogen of their own. A learned potential cooled each from a melt, at 30 K/ps from 1,900 to 700 K, at no pressure. Most compositions were cooled more slowly, but those like this one then tend to crystallise. 1 more of this film's cells was dropped for beginning to crystallise. r²SCAN relaxed the cells to zero pressure, though a cube keeps a shear stress of about 1 GPa, and aged them: it put a vacancy (neutral, and +2) or a proton at each O, or a hydride beside each metal atom, relaxed, undid that and relaxed again, and kept any form that was over 0.04 eV lower with no O–O or metal–metal bond. A wider search can still find lower ones. A sputtered or ALD film isn't made so, and its structure may differ.", "known_errors": {"levels": "At 30 sites of ten such defects in three compositions, r²SCAN's search was repeated with up to twice the starts and other random shakes. Of their 55 forms, 51 kept their energy within 0.05 eV. The other four differed by 0.3 to 0.5 eV (20 to 35% of r²SCAN's mean gap), two each way, so a search can miss a lower form. The two that fell were among the five traps beside F or Cl, so the level (+1/−1) may well be too high, there by 0.15 eV. In cells four times as large, relaxed again in r²SCAN at the lower cutoff and with no new search, 55 formation energies moved by 0.13 eV, and 39 levels by 0.12 (root mean squares; both about 9% of that gap). Those of charged added O, of two holes and of two trapped electrons moved by up to 0.5. At the same structures, 16 r²SCAN levels differed in VASP by 0.04 eV, and 47 formation energies by 0.08 (root mean squares; 3 and 6% of that gap). From each method's conduction edge, 27 two-electron levels of added O, and of N, F or Cl in an O's place, lay on average 0.60 eV higher in r²SCAN than in the RPA with G₀W₀'s edge, and 0.42 higher in HSE06 (20 and 14% of G₀W₀'s gap). DD-PBE0's and HISS's differed from the RPA's by 2 and 4% of it (root mean squares)."}, "lab_check": {"levels": "No energy or level of this defect in an amorphous film was compared with a measurement, so those and their trends with composition are unchecked. In crystals, the enthalpies of making ZnF₂ and GaF₃ from their metals' oxides and F₂, with O₂ given off, were compared with measured ones, at 298 K and with r²SCAN's harmonic modes. HSE06's were 2.5% off (0.05 eV for each F; a root mean square), within our bar of 0.2 eV, r²SCAN's and DD-PBE0's 3%, and HISS's 6%. In crystalline In₂O₃ and ZnO, r²SCAN's search found no form that traps further electrons. That agrees with measured films of In₂O₃ and (Mg,Zn)O, in which F is a shallow donor, though most of their F gives no carrier. HSE06's gap of amorphous InGaZnO₄ is 21% under measured ones, and DD-PBE0's and HISS's are 8 to 9% over."}, "density_g/cm³": 6.57, "sites": "14 in 7 cells, each an O that was chosen at random, apart from its cell's others", "of_which_are_in_a_lower_form_of_their_cell,_to_which_the_defect_led,_and_needn't_be_typical": 1, "of_which_had_their_hops_searched,_and_so_could_settle_lower": 14, "mean_gap_eV": {"r²SCAN": 1.03}, "sites_with_a_form_from_r²SCAN's_search,_by_charge": {"+1": 14, "−1": 9}, "sites_with_no_trap_for_further_electrons_at_the_defect_in_r²SCAN,_which_alone_searched_them": 5, "sites_with_both_even_charges,_by_the_stablest_at_the_conduction_edge": {"r²SCAN": {"+1": 9}}, "the level (+1/−1) from the conduction edge, in eV": {"sites": 8, "mean": {"r²SCAN": 1.24}, "standard_deviation": {"r²SCAN": 0.4}, "least": {"r²SCAN": 0.88}, "most": {"r²SCAN": 2.06}, "note": "It leaves out the 5 at which r²SCAN found no trap. At 8 of the 8 the trap is shallow in r²SCAN, and a larger cell may not hold it."}, "the Fermi level at which the ion at charge +1 would take two electrons and part into a neutral vacancy and a distant ion, from the conduction edge, in eV": {"sites": 10, "mean": {"r²SCAN": 0.99}, "standard_deviation": {"r²SCAN": 0.24}, "least": {"r²SCAN": 0.61}, "most": {"r²SCAN": 1.32}, "note": "Those that have it needn't be typical. At 5 of the 10 the vacancy is shallow in r²SCAN."}, "the energy of filling the same site's vacancy from ½F₂, from charge 0 to +1, with electrons at the conduction edge, in eV": {"sites": 10, "mean": {"r²SCAN": -5.04}, "standard_deviation": {"r²SCAN": 0.44}, "least": {"r²SCAN": -5.69}, "most": {"r²SCAN": -4.4}, "note": "Those that have it needn't be typical."}, "the energy of filling the same site's vacancy from ½F₂, from charge +2 to +1, with electrons at the conduction edge, in eV": {"sites": 12, "mean": {"r²SCAN": -4.29}, "standard_deviation": {"r²SCAN": 0.34}, "least": {"r²SCAN": -4.96}, "most": {"r²SCAN": -3.59}}}